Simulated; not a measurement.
{"material": "amorphous Y₀.₈Al₀.₂O₁.₅ on Si₃Ge", "family": "amorphous insulators on silicon, germanium and other cubic channels", "design": {"channel": "Si3Ge", "host": "Y", "guest": "Al", "share": 0.2, "nitrogen": 0}, "what": "band alignment of amorphous Y₀.₈Al₀.₂O₁.₅ and Si₃Ge(001), as the mean of 10 stacks", "method": "A stack is periodic, with two abrupt interfaces on Si₃Ge(001), and has no native oxide, interlayer, hydrogen or fixed charge. The insulator has just enough extra anions to take the electrons of the faces' cut bonds. The channel is an unstrained, ordered cell of eight atoms, and not a random alloy. The insulator was melted and quenched between the faces by the learned potential PET-MAD, with every mass set to 25 u, under restraints that keep the channel whole, its back bonds free of anions, the anions apart and the film unpolarised. Then r²SCAN relaxed it for up to about eight steps at one k-point, with the channel's inner planes held, and lined up the two sides by the potentials at their atoms. The insulator's edges are medians over 6 cells of the glass alone, which PET-MAD quenched and r²SCAN relaxed. They are from PBE0 with 1/ε∞ of exact exchange, in one snapshot of PET-MAD's zero-point and 300 K vibrations. The channel's edges are HSE06's at r²SCAN's lattice, with the valence edge raised as spin–orbit coupling raises r²SCAN's. The code is our DFT code, but for the channel's lattice and spin–orbit shift and the glass's ε∞, which are VASP's. The optical permittivity is from r²SCAN in VASP.", "check_against_measurements": {"summary": "This method failed its check, against internal photoemission from one group on 12 channels and photoemission from seven groups on silicon. Between channels, a change in the insulator's conduction edge over the channel's valence edge was 0.68 eV off (root mean square), where 0.5 was allowed and predicting no change gives 0.70. A change of insulator was 0.69 eV off for electrons, against 0.64, and 0.87 for holes, against 0.92. Without silica, both were about twice as far off as predicting no change. Against internal photoemission, the conduction edges of insulators other than silica lay 0.5 eV too low on silicon, on average, and 0.5 eV too high on germanium. Barriers for holes were 0.7 eV too high on average, and Al₂O₃'s and HfO₂'s on silicon 0.9 to 2.3 eV too high. Nine of the alloy channels weren't compared, SiGe among them. The channel's gap, which the barrier for electrons subtracts, is unchecked, as are the density, the permittivity and the bonds.", "properties": {}}, "caveats": ["The potential feels no long-range field, and it sets where the ions near the interface end up, and so the interface's dipole. Melting eight pairs again in r²SCAN moved their mean barriers by up to 0.7 eV, and the standard errors leave that out.", "A stack has a gap if r²SCAN gives it over 0.3 eV at its one k-point. The others are averaged in, and the mean is unsound if they are the majority.", "By our own rule, a cell is partly crystallised if its cations' strongest Bragg peak is over half a perfect crystal's. Glassy ones have 0.15 to 0.4 of it, and some lie between.", "The hybrid's gaps of these glasses can miss those of real films by about 2 eV either way. Silica's is 9.9 eV against a measured 8.9 (Afanas'ev and Stesmans, 2000)."], "against_photoemission": "This very pair wasn't compared. In the check's Y₂O₃ on Si, the insulator's conduction edge over the channel's valence edge is 0.13 eV below the median of 2 series of measurements (whose values span 0.4 eV), and the barrier for holes is 0.14 eV below the median of 2 series of measurements (whose values span 0.8 eV). This design may miss by another amount.", "percent_of_stacks_with_a_gap": 90.0, "channel_gap_ev": 0.915, "values": {"electron_barrier_ev": 2.164, "hole_barrier_ev": 3.016, "insulator_gap_ev": 6.095, "density_g_cm3": 4.629, "optical_permittivity": 3.567}, "standard_errors_of_sampling": {"electron_barrier_ev": 0.091, "hole_barrier_ev": 0.062, "insulator_gap_ev": 0.096, "density_g_cm3": 0.046, "optical_permittivity": 0.025}, "standard_deviation_between_stacks_ev": 0.176, "with_the_glass_edges_from": {"r2scan": {"electron_barrier_ev": 1.565, "hole_barrier_ev": 1.801}, "hse06": {"electron_barrier_ev": 1.806, "hole_barrier_ev": 2.54}, "dielectric_dependent_pbe0_at_rest": {"electron_barrier_ev": 2.241, "hole_barrier_ev": 3.116}}, "partly_crystallised_but_counted_with_the_rest": {"stacks": "0 of 10", "cells_of_the_glass": "0 of 6"}, "definitions": "The barrier for holes is the channel's valence edge less the insulator's, and that for electrons is the insulator's conduction edge less the channel's. By our own rule, the glass's valence edge passes over one filled level for every 20 anions, which in oxides usually puts it 0.2 to 0.7 eV under the highest, and with nitrogen can put it further. Its conduction edge passes over up to as many empty levels that are spread over fewer than ten atoms.", "run_times": ["r²SCAN and HSE06 on the channel's crystal in our DFT code (8 atoms): 120 s on 16 vCPUs (Intel Xeon).", "melt, quench and vibrations of the glass with PET-MAD, 6 runs (100 atoms): 1,628 to 1,835 s each on 4 vCPUs (AMD EPYC, Intel Xeon).", "r²SCAN relaxation of the glass in our DFT code, 6 runs (100 atoms): 88 to 340 s each on 16 vCPUs (AMD EPYC, Intel Xeon).", "levels of the glass in our DFT code, once with HSE06 and twice with dielectric-dependent PBE0, 6 runs (100 atoms): 212 to 380 s each on 16 vCPUs (AMD EPYC, Intel Xeon).", "melt and quench of the insulator on the channel with PET-MAD, 10 runs (219 atoms): 680 to 1,261 s each on 16 vCPUs (AMD EPYC, Intel Xeon).", "r²SCAN relaxation of the stack in our DFT code, 10 runs (219 atoms): 130 to 404 s each on 16 vCPUs (AMD EPYC, Intel Xeon)."]}